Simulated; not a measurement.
{"formula": "CoNi3Si8", "space_group": "Pm-3m", "property": "dilute substitutional solute", "of": {"solute": "C", "on_the_site_of": "Si"}, "method": {"name": "r²SCAN supercell, relaxed in a fixed cell and corrected for its strain", "program": "dft", "known_error": "In pure non-magnetic metals, plain r²SCAN missed 22 measured heats of solution by 0.13 eV on average and up to 0.5, 32 changes of volume by 0.6 Å³ and up to 3.8, with transition metals' the worst, and 18 bindings with a vacancy by 0.07 eV and up to 0.2, and all three heats at saturation were 0.3 to 0.7 eV too high; no compound was checked."}, "notes": ["One atom of C took the place of one of Si in a supercell of 48 atoms that repeats every 9.3 Å, and the atoms were relaxed in the fixed cell."], "structure": {"cell": {"a": 5.351}, "sites": [["Co", "1a", 0, 0, 0], ["Ni", "3c", 0, 0.5, 0.5], ["Si", "8g", 0.2481, 0.2481, 0.2481]], "relaxed_in": "r²SCAN", "starting_structure": "an ordered model of a disordered alloy, made by putting other elements into a structure from the Materials Project or the Crystallography Open Database and relaxing it with the learned potential PET-OMat"}, "values": {"replaces": "Si", "heat_of_solution_from_its_element_eV": 4.1, "chemical_potential_of_the_replaced_atom_for_that_heat_from_its_element_eV": -0.21, "heat_of_solution_at_saturation_eV": 4.49, "change_of_volume_Å3_per_solute_atom": -4.6, "strongest_binding_with_a_neighbouring_vacancy_eV": null, "that_vacancy_is_of": null}, "ground_state": {"method": "r²SCAN", "program": "dft", "energy_above_hull_meV_per_atom": 0, "magnetic_order": "none"}, "notes_on_the_results": {"notes": ["Its heat of solution on Si is 4.10 eV, counted from graphite (space group P6_3/mmc). That is for the growth of the host that favours the solute most, with a chemical potential, counted from the element at 0 K, of −0.21 eV for Si, in equilibrium with solid CoNiSi₄ from the Materials Project and solid NiSi from the Materials Project. At saturation the heat on Si is 4.49 eV, with chemical potentials, counted from the elements at 0 K, of −0.39 eV for C and −0.21 eV for Si, in equilibrium with solid CoNiSi₄ from the Materials Project, solid SiC from the Materials Project and solid NiSi from the Materials Project. The higher the heat at saturation, the less dissolves there. The other elements' sites weren't calculated, and may be cheaper.", "Relaxing moves the nearest atoms: 1 Co by 0.03 Å inwards; 3 Ni by 0.05 Å inwards; 6 Si by 0.02 Å inwards on average. The C ends 0.11 Å off the site, and as nearest neighbours has 1 Co at 2.17 Å, 3 Ni at 2.31 Å and 6 Si at 2.56 to 2.76 Å. By the cell's stress and the host's bulk modulus, each atom of C would shrink the crystal by 4.6 Å³, or 36% of a mean atom's volume. For the fixed cell's strain, 0.01 eV has been taken off its energy there. This state has no moments, and no run started with one on the solute.", "No binding energy with a vacancy is given, since the vacancy's lowest form, alone or beside the solute, isn't settled.", "No site between the atoms was calculated, and C usually prefers one in a metal. The cell was relaxed again after the C had been pushed 0.3 Å off its place, so that no symmetry could hold it. That gained no more than 0.02 eV. A lower form may still have been missed. Zero-point motion and the entropy of vibrations are left out."]}, "run_times": {"this_property": ["Choice of a supercell: 2 s on 16 vCPUs (AMD EPYC).", "r²SCAN single point, 3 runs (12 atoms, 1,372 k-points): 10 to 15 s each on 4 vCPUs (AMD EPYC), summing to 39 s.", "r²SCAN single point, 2 runs (48 atoms): 29 s (3×3×3 k-mesh, spin-polarised) and 1.7 min (7×7×7 k-mesh) on 16 vCPUs (AMD EPYC).", "r²SCAN relaxation in a fixed cell, 3 runs (48 atoms, 3×3×3 k-mesh): from 20 s (4 steps) to 56 s (5 steps) on 16 vCPUs, summing to 1.7 min.", "Together these used 65 vCPU-minutes.", "Its runs, timed or not, include those on the perfect crystal, but not any shared ones behind its elements' energies and its competing phases."]}}